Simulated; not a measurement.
{"formula": "SrAu6Ge2", "space_group": "P4/mmm", "property": "electric field gradients and quadrupole couplings", "method": {"name": "r²SCAN", "program": "dft", "known_error": "These runs use's own PAW data, which differ from the ground state's."}, "notes": ["The gradients are for atoms at rest. Vzz is the tensor's principal value of largest size. A coupling is the size of eQVzz/h, for the isotope's tabulated quadrupole moment Q (Stone, IAEA, INDC(NDS)-0833, 2021). A site's number counts its element's sites in the structure's order.", "Spin–orbit coupling is left out, which can move the gradients at and beside Au. In our tests it moved some heavy elements' by next to nothing, and Bi's in Bi₂Se₃ by over half."], "caution": "Some of these results are doubtful; see the notes after them.", "values": {"sites": {"Sr": {"Vzz_1e21_V_per_m2": -1.98, "asymmetry": 0.0, "isotope": "87Sr", "quadrupole_coupling_size_MHz": 14.6, "highest_NQR_line_MHz": 2.43}, "Au1": {"Vzz_1e21_V_per_m2": 4.63, "asymmetry": 0.0, "Vzz_axis": "along c", "isotope": "197Au", "quadrupole_coupling_size_MHz": 61.3, "highest_NQR_line_MHz": 30.6}, "Au2": {"Vzz_1e21_V_per_m2": 5.4, "asymmetry": 0.0, "Vzz_axis": "along c (towards a neighbouring Ge)", "isotope": "197Au", "quadrupole_coupling_size_MHz": 71.4, "highest_NQR_line_MHz": 35.7}, "Au3": {"Vzz_1e21_V_per_m2": 9.38, "asymmetry": 0.66, "Vzz_axis": "at right angles to c", "isotope": "197Au", "quadrupole_coupling_size_MHz": 124, "highest_NQR_line_MHz": 66.4}, "Ge": {"Vzz_1e21_V_per_m2": 5.57, "asymmetry": 0.0, "isotope": "73Ge", "quadrupole_coupling_size_MHz": 26.4, "highest_NQR_line_MHz": 4.4}}}, "structure": {"cell": {"a": 4.594, "c": 8.445}, "sites": [["Sr", "1a", 0, 0, 0], ["Au", "1b", 0, 0, 0.5], ["Au", "1d", 0.5, 0.5, 0.5], ["Au", "4i", 0, 0.5, 0.2907], ["Ge", "2h", 0.5, 0.5, 0.1509]], "relaxed_in": "r²SCAN", "starting_structure": "a guess, made by putting other elements into a known structure and scaling its cell"}, "ground_state": {"method": "r²SCAN", "program": "dft", "energy_above_hull_meV_per_atom": 37, "magnetic_order": "none"}, "notes_on_the_results": {"notes": ["By Löwdin's projections in the DFT code, Au1's d orbitals hold 9.81 electrons, and dxy + dx²−y² − (dxz + dyz)/2 − dz² is 0.00, with z along the axis of Vzz; Au2's d orbitals hold 9.74 electrons, and dxy + dx²−y² − (dxz + dyz)/2 − dz² is +0.04, with z along the axis of Vzz; Au3's d orbitals hold 9.68 electrons, and dxy + dx²−y² − (dxz + dyz)/2 − dz² is −0.08, with z along the axis of Vzz. These counts move charge from anions to cations, so they compare only between sites with like neighbours, and to about 0.03 electron. A positive imbalance makes Vzz more positive, but uneven p orbitals, which aren't counted, often outweigh it.", "The gradient at Au1, Au2 and Au3 is less sure than the known error says. Those of linear gold(I) were 11 to 38% too small, and those of square-planar gold(III) up to 1.9 mm/s off, most of all where the measured one is near zero.", "At Sr and Ge, a coarser mesh of k-points may change the gradient by up to a quarter, or by 0.04 × 10²¹ V/m² where it is small."]}, "run_times": {"this_property": ["r²SCAN single point with electric field gradients (9 atoms, 2,250 k-points): 1.7 min on 4 vCPUs (Intel Xeon).", "r²SCAN single point with electric field gradients on a coarser k-mesh as a check (9 atoms, 980 k-points): 44 s on 4 vCPUs (Intel Xeon).", "r²SCAN single point (9 atoms, 486 k-points): 25 s on 4 vCPUs (AMD EPYC).", "Together these used 11 vCPU-minutes."]}}